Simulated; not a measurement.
{"formula": "Rb3LiCe2Se6", "space_group": "C2/m", "property": "relaxed structure and formation energy", "method": {"name": "r²SCAN+rVV10", "program": "dft", "known_error": "On compounds with a large volume per atom in our tests, it missed measured formation enthalpies by 0.06 eV per atom and volumes by 1.7% on average. Its competing phases and elements may have used any of our builds. Put on one zero, their energies agreed within 0.13 meV per atom in nine of ten, but about one magnetic run in fifty ended in another state."}, "notes": ["A learned potential took the relaxation's first steps, and DFT finished it. No distortion of lower symmetry was looked for, except any that an order of spins or orbitals brings, so the crystal may be unstable against one.", "The hull is built from a list of measured and predicted phases of these elements, in the same method. Most of those were relaxed by a learned potential and then loosely by DFT, which in a few left the potential's cell as it was.", "A label such as Rb1 counts that element's sites, in the structure's order.", "The formation energy is relative to bcc Rb, bcc Li, fcc Ce and trigonal Se.", "Our list of phases has no other structure of this formula, so none was compared.", "r²SCAN leaves the 4f electron of trivalent Ce at the Fermi level, which can make an insulator a metal. A partly filled 4f shell has several states in r²SCAN, and a calculation can end in one that is up to 0.1 eV per atom above the lowest.", "The gap in r²SCAN+rVV10 is typically 20 to 30% too narrow, by our tests."], "caution": "Some of these results are doubtful; see the notes after them.", "structure": {"cell": {"a": 7.369, "b": 12.775, "c": 8.189, "beta": 107.26}, "sites": [["Rb", "2a", 0, 0, 0], ["Rb", "4g", 0, 0.3405, 0], ["Li", "2d", 0, 0.5, 0.5], ["Ce", "4h", 0, 0.1672, 0.5], ["Se", "4i", 0.2213, 0, 0.6926], ["Se", "8j", 0.2386, 0.327, 0.6977]], "relaxed_in": "r²SCAN+rVV10", "before_relaxation": {"source": "a calculated one from the Alexandria database", "space_group": "C2/m", "cell": {"a": 7.469, "b": 12.94, "c": 8.281, "beta": 107.35}, "sites": [["Rb", "2a", 0, 0, 0], ["Rb", "4g", 0, 0.3394, 0], ["Li", "2d", 0, 0.5, 0.5], ["Ce", "4h", 0, 0.1672, 0.5], ["Se", "4i", 0.2187, 0, 0.6912], ["Se", "8j", 0.2382, 0.3265, 0.6946]]}}, "values": {"formation_energy_eV_per_atom": -1.695, "energy_above_hull_meV_per_atom": 33, "cohesive_energy_eV_per_atom": 4.11, "band_gap_eV": 1.23, "gap_is_direct": false, "least_direct_gap_eV": 1.26, "density_g_per_cm3": 4.59, "volume_Å3_per_atom": 30.68, "magnetic_order": "none", "dimensions_of_bonding": 3, "is_polar": false, "nearest_neighbours_Å": {"Ce–Se": 2.86, "Li–Se": 2.94, "Rb–Se": 3.38}, "neighbours": {"Rb1": "6 Se (2 at 3.38 and 4 at 3.45 Å) [RbSe₆ octahedron, angles 76 to 104°]", "Rb2": "6 Se (2 at 3.40, 2 at 3.41 and 2 at 3.44 Å) [RbSe₆ octahedron, angles 75 to 107°]", "Li": "6 Se (2 at 2.94 and 4 at 2.98 Å) [LiSe₆ octahedron, angles 84 to 96°]", "Ce": "6 Se at 2.86 Å [CeSe₆ octahedron, angles 83 to 94°]", "Se1": "2 Ce at 2.86 Å, 1 Li at 2.94 Å and 3 Rb (1 at 3.38 and 2 at 3.41 Å)", "Se2": "2 Ce at 2.86 Å, 1 Li at 2.98 Å and 3 Rb (1 at 3.40, 1 at 3.44 and 1 at 3.45 Å)"}, "lowest_mixture_of_other_formulas": [{"formula": "RbCeSe2", "space_group": "R-3m", "share_of_atoms": 0.452, "formation_energy_eV_per_atom": -2.017, "structure_is_from": "the Materials Project"}, {"formula": "Rb2Li2CeSe4", "space_group": "C2/m", "share_of_atoms": 0.375, "formation_energy_eV_per_atom": -1.641, "structure_is_from": "Alexandria"}, {"formula": "Rb2Se3", "space_group": "Cmc2_1", "share_of_atoms": 0.119, "formation_energy_eV_per_atom": -0.967, "structure_is_from": "the Materials Project"}, {"formula": "RbCe2Se6", "space_group": "Immm", "share_of_atoms": 0.054, "formation_energy_eV_per_atom": -1.583, "structure_is_by_analogy": true}], "energy_above_that_mixture_meV_per_atom": 33}, "notes_on_the_results": {"notes": ["Through its 6 Se, Li shares edges with 6 Ce. Through its 6 Se, Ce shares edges with 3 Li and 3 Ce. That count leaves out Rb.", "No moments survive from a start with parallel spins.", "The band gap is indirect, from a point near k = (0.39, 0.41, −0.16) to the zone-boundary point k = (0, 0, 0.5). The least direct gap lies at a point near k = (0.38, 0.38, −0.2). Here k is in the reciprocal axes of the conventional cell.", "Its Ce comes out tetravalent, with no moment, which is doubtful in a compound without N, O, F or Cl: in our tests Ce was trivalent in all 30 such compounds that had a gap and a measured structure, though most of their formulas ask for that. So the real crystal, if it exists, may have moments on Ce, and then a narrower gap or none, whatever the method's usual error."]}, "run_times": {"relaxation_and_ground_state": ["The learned potential PET-MAD, first guess at the structure, which DFT may not use (12 atoms): 10 s on 4 vCPUs (Intel Xeon).", "r²SCAN+rVV10 single point (12 atoms, 3×3×3 k-mesh, spin-polarised): 31 s on 4 vCPUs (Intel Xeon).", "r²SCAN+rVV10 relaxation, 2 runs (12 atoms): 6 s (3×3×3 k-mesh, 5 steps) and 8 s (108 k-points, 2 steps) on 16 vCPUs (AMD EPYC).", "r²SCAN+rVV10 single point with band energies, 2 runs (12 atoms, 3×3×3 k-mesh): 7 s (bands at 77 k-points) and 19 s (bands at 71 k-points) on 16 vCPUs.", "r²SCAN+rVV10 single point with band energies (12 atoms, 3×3×3 k-mesh, bands at 17 k-points): 24 s on 4 vCPUs (Intel Xeon).", "Together these used 15 vCPU-minutes."]}}